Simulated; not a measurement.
{"series": "on α-cristobalite SiO₂(101) with 4.9 single silanols per nm²: first CoL₂ binds at O–H and loses L as HL; and in this step H₂ replaces the grafted group's L with H, releasing HL", "what_changes": "the ligand L", "about": "These values are gathered from the members' own records, and the series may have further members that aren't given here. A pair of members is compared in the methods that have both. The methods disagree on it if two put it in opposite orders, each by more than any stated margin, and it's otherwise too close to tell if one is within that margin. Signs are counted likewise. A percentage is null where the mean size is within the margin. Agreement between methods doesn't show that they're right.", "quantities": [{"quantity": "the barrier from the lowest earlier minimum on the surface to the saddle, in eV", "methods_and_checks": ["Plane-wave PAW DFT on slabs in the DFT code, with no zero-point terms. A learned potential proposed the structures, r²SCAN+rVV10 converged them, and any other method is a single point on those. This sort of step missed our check against measurements. Against 4 measured apparent activation energies, of silanes with silica's OH and of water with Al–CH₃, with zero-point terms added, r²SCAN+rVV10 was off by 0.27 eV on average (31% of their mean size), and too low in 2. On the same structures the error was 0.26 eV (30%) in HSE06-D3(BJ), 0.28 eV (33%) in rev-vdW-DF2, 0.48 eV (56%) in RPBE. Of 5 differences over 0.3 eV between those cases, r²SCAN+rVV10 had the right sign in 3, and was off by 0.45 eV (55%) on average. One reference was measured in supercritical CO₂, and one is our slope through two measured rates. No barrier of a metal precursor, or on a nitride, was checked. As a rough test of energies, one molecule's ligand exchanges in r²SCAN+rVV10 released this share of a whole cycle's measured heat, which includes the film's condensation: 72% for Al₂O₃. RPBE has no dispersion term, so can put a state that dispersion binds, as it does a large adsorbed molecule, far too high. The methods' agreement is therefore also counted without it."], "members": [{"member": "Cp", "note": "Its own record lists a doubt. ", "r²SCAN+rVV10": 0.73, "rev-vdW-DF2": 0.68, "RPBE": 0.73}, {"member": "iPr-amd", "note": "Its own record lists a doubt. Its path was built on a form of the surface that lies above the prepared one, by 0.41 eV in r²SCAN+rVV10.", "r²SCAN+rVV10": 0.46, "HSE06-D3(BJ)": 0.58, "rev-vdW-DF2": 0.5, "RPBE": 0.6, "ωB97M-V": 0.7}]}, {"quantity": "the largest rise on the whole way from the reactants to the products, any desorption included, in eV", "methods_and_checks": ["Plane-wave PAW DFT on slabs in the DFT code, with no zero-point terms. A learned potential proposed the structures, r²SCAN+rVV10 converged them, and any other method is a single point on those. This sort of step missed our check against measurements. Against 4 measured apparent activation energies, of silanes with silica's OH and of water with Al–CH₃, with zero-point terms added, r²SCAN+rVV10 was off by 0.27 eV on average (31% of their mean size), and too low in 2. On the same structures the error was 0.26 eV (30%) in HSE06-D3(BJ), 0.28 eV (33%) in rev-vdW-DF2, 0.48 eV (56%) in RPBE. Of 5 differences over 0.3 eV between those cases, r²SCAN+rVV10 had the right sign in 3, and was off by 0.45 eV (55%) on average. One reference was measured in supercritical CO₂, and one is our slope through two measured rates. No barrier of a metal precursor, or on a nitride, was checked. As a rough test of energies, one molecule's ligand exchanges in r²SCAN+rVV10 released this share of a whole cycle's measured heat, which includes the film's condensation: 72% for Al₂O₃. RPBE has no dispersion term, so can put a state that dispersion binds, as it does a large adsorbed molecule, far too high. The methods' agreement is therefore also counted without it."], "members": [{"member": "Cp", "note": "Its own record lists a doubt. ", "r²SCAN+rVV10": 1.7, "HSE06-D3(BJ)": 1.31, "rev-vdW-DF2": 2.23, "RPBE": 1.36, "ωB97M-V": 1.33}, {"member": "iPr-amd", "note": "Its own record lists a doubt. Its path was built on a form of the surface that lies above the prepared one, by 0.41 eV in r²SCAN+rVV10.", "r²SCAN+rVV10": 1.86, "HSE06-D3(BJ)": 1.74, "rev-vdW-DF2": 1.7, "RPBE": 0.66, "ωB97M-V": 1.81}], "agreement": {"margin": 0.03, "all methods but RPBE": {"on_each_member's_sign": {"agree": 2, "disagree": 0}, "on_each_pair's_order": {"agree": 0, "disagree": 1}}, "all methods": {"on_each_member's_sign": {"agree": 2, "disagree": 0}, "on_each_pair's_order": {"agree": 0, "disagree": 1}}, "HSE06-D3(BJ) against r²SCAN+rVV10": {"on_each_member's_sign": {"agree": 2, "disagree": 0}, "on_each_pair's_order": {"agree": 1, "disagree": 0}, "mean_difference": -0.255, "mean_absolute_difference_as_percent_of_the_mean_size": 14.3, "mean_absolute_difference_in_changes_between_members_as_percent_of_their_mean_size": 168.7}, "rev-vdW-DF2 against r²SCAN+rVV10": {"on_each_member's_sign": {"agree": 2, "disagree": 0}, "on_each_pair's_order": {"agree": 0, "disagree": 1}, "mean_difference": 0.185, "mean_absolute_difference_as_percent_of_the_mean_size": 19.4, "mean_absolute_difference_in_changes_between_members_as_percent_of_their_mean_size": 431.2}, "ωB97M-V against r²SCAN+rVV10": {"on_each_member's_sign": {"agree": 2, "disagree": 0}, "on_each_pair's_order": {"agree": 1, "disagree": 0}, "mean_difference": -0.21, "mean_absolute_difference_as_percent_of_the_mean_size": 11.8, "mean_absolute_difference_in_changes_between_members_as_percent_of_their_mean_size": 200.0}, "RPBE against r²SCAN+rVV10": {"on_each_member's_sign": {"agree": 2, "disagree": 0}, "on_each_pair's_order": {"agree": 0, "disagree": 1}, "mean_difference": -0.77, "mean_absolute_difference_as_percent_of_the_mean_size": 43.3, "mean_absolute_difference_in_changes_between_members_as_percent_of_their_mean_size": 537.5}}}, {"quantity": "the saddle's energy from the gas, in eV", "methods_and_checks": ["Plane-wave PAW DFT on slabs in the DFT code, with no zero-point terms. A learned potential proposed the structures, r²SCAN+rVV10 converged them, and any other method is a single point on those. This sort of step missed our check against measurements. Against 4 measured apparent activation energies, of silanes with silica's OH and of water with Al–CH₃, with zero-point terms added, r²SCAN+rVV10 was off by 0.27 eV on average (31% of their mean size), and too low in 2. On the same structures the error was 0.26 eV (30%) in HSE06-D3(BJ), 0.28 eV (33%) in rev-vdW-DF2, 0.48 eV (56%) in RPBE. Of 5 differences over 0.3 eV between those cases, r²SCAN+rVV10 had the right sign in 3, and was off by 0.45 eV (55%) on average. One reference was measured in supercritical CO₂, and one is our slope through two measured rates. No barrier of a metal precursor, or on a nitride, was checked. As a rough test of energies, one molecule's ligand exchanges in r²SCAN+rVV10 released this share of a whole cycle's measured heat, which includes the film's condensation: 72% for Al₂O₃. RPBE has no dispersion term, so can put a state that dispersion binds, as it does a large adsorbed molecule, far too high. The methods' agreement is therefore also counted without it."], "members": [{"member": "Cp", "note": "Its own record lists a doubt. ", "r²SCAN+rVV10": 0.51, "HSE06-D3(BJ)": 1.15, "rev-vdW-DF2": -0.03, "RPBE": 0.39, "ωB97M-V": 1.26}, {"member": "iPr-amd", "note": "Its own record lists a doubt. Its path was built on a form of the surface that lies above the prepared one, by 0.41 eV in r²SCAN+rVV10.", "r²SCAN+rVV10": 0.41, "HSE06-D3(BJ)": 0.5, "rev-vdW-DF2": 0.44, "RPBE": 0.66, "ωB97M-V": 0.62}], "agreement": {"margin": 0.03, "all methods but RPBE": {"on_each_member's_sign": {"agree": 1, "disagree": 0, "too_close_to_tell": 1}, "on_each_pair's_order": {"agree": 0, "disagree": 1}}, "all methods": {"on_each_member's_sign": {"agree": 1, "disagree": 0, "too_close_to_tell": 1}, "on_each_pair's_order": {"agree": 0, "disagree": 1}}, "HSE06-D3(BJ) against r²SCAN+rVV10": {"on_each_member's_sign": {"agree": 2, "disagree": 0}, "on_each_pair's_order": {"agree": 1, "disagree": 0}, "mean_difference": 0.365, "mean_absolute_difference_as_percent_of_the_mean_size": 79.3, "mean_absolute_difference_in_changes_between_members_as_percent_of_their_mean_size": 550.0}, "rev-vdW-DF2 against r²SCAN+rVV10": {"on_each_member's_sign": {"agree": 1, "disagree": 0, "too_close_to_tell": 1}, "on_each_pair's_order": {"agree": 0, "disagree": 1}, "mean_difference": -0.255, "mean_absolute_difference_as_percent_of_the_mean_size": 62.0, "mean_absolute_difference_in_changes_between_members_as_percent_of_their_mean_size": 570.0}, "ωB97M-V against r²SCAN+rVV10": {"on_each_member's_sign": {"agree": 2, "disagree": 0}, "on_each_pair's_order": {"agree": 1, "disagree": 0}, "mean_difference": 0.48, "mean_absolute_difference_as_percent_of_the_mean_size": 104.3, "mean_absolute_difference_in_changes_between_members_as_percent_of_their_mean_size": 540.0}, "RPBE against r²SCAN+rVV10": {"on_each_member's_sign": {"agree": 2, "disagree": 0}, "on_each_pair's_order": {"agree": 0, "disagree": 1}, "mean_difference": 0.065, "mean_absolute_difference_as_percent_of_the_mean_size": 40.2, "mean_absolute_difference_in_changes_between_members_as_percent_of_their_mean_size": 370.0}}}, {"quantity": "the adsorption energy, in eV", "methods_and_checks": ["Plane-wave PAW DFT on slabs in the DFT code, with no zero-point terms. A learned potential proposed the structures, r²SCAN+rVV10 converged them, and any other method is a single point on those. This sort of step missed our check against measurements. Against 4 measured apparent activation energies, of silanes with silica's OH and of water with Al–CH₃, with zero-point terms added, r²SCAN+rVV10 was off by 0.27 eV on average (31% of their mean size), and too low in 2. On the same structures the error was 0.26 eV (30%) in HSE06-D3(BJ), 0.28 eV (33%) in rev-vdW-DF2, 0.48 eV (56%) in RPBE. Of 5 differences over 0.3 eV between those cases, r²SCAN+rVV10 had the right sign in 3, and was off by 0.45 eV (55%) on average. One reference was measured in supercritical CO₂, and one is our slope through two measured rates. No barrier of a metal precursor, or on a nitride, was checked. As a rough test of energies, one molecule's ligand exchanges in r²SCAN+rVV10 released this share of a whole cycle's measured heat, which includes the film's condensation: 72% for Al₂O₃. RPBE has no dispersion term, so can put a state that dispersion binds, as it does a large adsorbed molecule, far too high. The methods' agreement is therefore also counted without it."], "members": [{"member": "Cp", "note": "Its own record lists a doubt. ", "r²SCAN+rVV10": -0.22, "HSE06-D3(BJ)": 0.27, "rev-vdW-DF2": -0.71, "RPBE": -0.33, "ωB97M-V": 0.29}, {"member": "iPr-amd", "note": "Its own record lists a doubt. Its path was built on a form of the surface that lies above the prepared one, by 0.41 eV in r²SCAN+rVV10.", "r²SCAN+rVV10": -0.06, "HSE06-D3(BJ)": -0.08, "rev-vdW-DF2": -0.06, "RPBE": 0.06, "ωB97M-V": -0.08}], "agreement": {"margin": 0.03, "all methods but RPBE": {"on_each_member's_sign": {"agree": 1, "disagree": 1}, "on_each_pair's_order": {"agree": 0, "disagree": 1}}, "all methods": {"on_each_member's_sign": {"agree": 0, "disagree": 2}, "on_each_pair's_order": {"agree": 0, "disagree": 1}}, "HSE06-D3(BJ) against r²SCAN+rVV10": {"on_each_member's_sign": {"agree": 1, "disagree": 1}, "on_each_pair's_order": {"agree": 0, "disagree": 1}, "mean_difference": 0.235, "mean_absolute_difference_as_percent_of_the_mean_size": 182.1, "mean_absolute_difference_in_changes_between_members_as_percent_of_their_mean_size": 318.8}, "rev-vdW-DF2 against r²SCAN+rVV10": {"on_each_member's_sign": {"agree": 2, "disagree": 0}, "on_each_pair's_order": {"agree": 1, "disagree": 0}, "mean_difference": -0.245, "mean_absolute_difference_as_percent_of_the_mean_size": 175.0, "mean_absolute_difference_in_changes_between_members_as_percent_of_their_mean_size": 306.2}, "ωB97M-V against r²SCAN+rVV10": {"on_each_member's_sign": {"agree": 1, "disagree": 1}, "on_each_pair's_order": {"agree": 0, "disagree": 1}, "mean_difference": 0.245, "mean_absolute_difference_as_percent_of_the_mean_size": 189.3, "mean_absolute_difference_in_changes_between_members_as_percent_of_their_mean_size": 331.2}, "RPBE against r²SCAN+rVV10": {"on_each_member's_sign": {"agree": 1, "disagree": 1}, "on_each_pair's_order": {"agree": 1, "disagree": 0}, "mean_difference": 0.005, "mean_absolute_difference_as_percent_of_the_mean_size": 82.1, "mean_absolute_difference_in_changes_between_members_as_percent_of_their_mean_size": 143.8}}}, {"quantity": "the reaction energy, in eV", "methods_and_checks": ["Plane-wave PAW DFT on slabs in the DFT code, with no zero-point terms. A learned potential proposed the structures, r²SCAN+rVV10 converged them, and any other method is a single point on those. This sort of step missed our check against measurements. Against 4 measured apparent activation energies, of silanes with silica's OH and of water with Al–CH₃, with zero-point terms added, r²SCAN+rVV10 was off by 0.27 eV on average (31% of their mean size), and too low in 2. On the same structures the error was 0.26 eV (30%) in HSE06-D3(BJ), 0.28 eV (33%) in rev-vdW-DF2, 0.48 eV (56%) in RPBE. Of 5 differences over 0.3 eV between those cases, r²SCAN+rVV10 had the right sign in 3, and was off by 0.45 eV (55%) on average. One reference was measured in supercritical CO₂, and one is our slope through two measured rates. No barrier of a metal precursor, or on a nitride, was checked. As a rough test of energies, one molecule's ligand exchanges in r²SCAN+rVV10 released this share of a whole cycle's measured heat, which includes the film's condensation: 72% for Al₂O₃. RPBE has no dispersion term, so can put a state that dispersion binds, as it does a large adsorbed molecule, far too high. The methods' agreement is therefore also counted without it."], "members": [{"member": "Cp", "note": "Its own record lists a doubt. ", "r²SCAN+rVV10": 1.48, "HSE06-D3(BJ)": 1.31, "rev-vdW-DF2": 1.52, "RPBE": 1.03, "ωB97M-V": 1.33}, {"member": "iPr-amd", "note": "Its own record lists a doubt. Its path was built on a form of the surface that lies above the prepared one, by 0.41 eV in r²SCAN+rVV10.", "r²SCAN+rVV10": 1.47, "HSE06-D3(BJ)": 1.43, "rev-vdW-DF2": 1.38, "RPBE": 0.43, "ωB97M-V": 1.48}], "agreement": {"margin": 0.03, "all methods but RPBE": {"on_each_member's_sign": {"agree": 2, "disagree": 0}, "on_each_pair's_order": {"agree": 0, "disagree": 1}}, "all methods": {"on_each_member's_sign": {"agree": 2, "disagree": 0}, "on_each_pair's_order": {"agree": 0, "disagree": 1}}, "HSE06-D3(BJ) against r²SCAN+rVV10": {"on_each_member's_sign": {"agree": 2, "disagree": 0}, "on_each_pair's_order": {"agree": 0, "disagree": 0, "too_close_to_tell": 1}, "mean_difference": -0.105, "mean_absolute_difference_as_percent_of_the_mean_size": 7.1, "mean_absolute_difference_in_changes_between_members_as_percent_of_their_mean_size": null}, "rev-vdW-DF2 against r²SCAN+rVV10": {"on_each_member's_sign": {"agree": 2, "disagree": 0}, "on_each_pair's_order": {"agree": 0, "disagree": 0, "too_close_to_tell": 1}, "mean_difference": -0.025, "mean_absolute_difference_as_percent_of_the_mean_size": 4.4, "mean_absolute_difference_in_changes_between_members_as_percent_of_their_mean_size": null}, "ωB97M-V against r²SCAN+rVV10": {"on_each_member's_sign": {"agree": 2, "disagree": 0}, "on_each_pair's_order": {"agree": 0, "disagree": 0, "too_close_to_tell": 1}, "mean_difference": -0.07, "mean_absolute_difference_as_percent_of_the_mean_size": 5.4, "mean_absolute_difference_in_changes_between_members_as_percent_of_their_mean_size": null}, "RPBE against r²SCAN+rVV10": {"on_each_member's_sign": {"agree": 2, "disagree": 0}, "on_each_pair's_order": {"agree": 0, "disagree": 0, "too_close_to_tell": 1}, "mean_difference": -0.745, "mean_absolute_difference_as_percent_of_the_mean_size": 50.5, "mean_absolute_difference_in_changes_between_members_as_percent_of_their_mean_size": null}}}]}